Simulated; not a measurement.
{"formula": "CaZn2F6", "space_group": "C2/m", "property": "elastic stiffness", "method": {"name": "r²SCAN, from the stresses under strains of about 1% with the atoms relaxed, at 0 K", "program": "dft", "known_error": "In our tests of r²SCAN on semiconductors and insulators without moments, the bulk modulus was typically 6% from the measured one (167 crystals), and the shear modulus 4%, mostly too high (57)."}, "notes": ["The constants are the independent ones, in Voigt's notation, with x along a and y in the plane of a and b.", "The first three moduli are a polycrystal's, as Hill's means of Reuss's and Voigt's bounds, and they give the sound speeds and the Debye temperature. The hydrostatic bulk modulus is a single crystal's, in the limit of zero pressure. The minimum conductivity is Cahill's estimate of what vibrations alone would carry in the same solid fully disordered, at high temperature, and isn't the crystal's.", "An elastically stable crystal can still have unstable vibrations.", "The remaining notes are on the crystal's structure and ground state.", "The gap of a halide in r²SCAN is typically 25 to 35% too narrow, by our tests."], "caution": "Some of these results are doubtful; see the notes after them.", "values": {"bulk_modulus_GPa": 68.1, "shear_modulus_GPa": 25.0, "young_modulus_GPa": 66.8, "poisson_ratio": 0.34, "elastically_stable": true, "elastic_constants_GPa": {"C11": 102, "C12": 52.0, "C13": 55.4, "C22": 132, "C23": 36.9, "C33": 95.1, "C44": 33.4, "C55": 36.2, "C66": 12.8, "C15": 5.9, "C25": 5.6, "C35": -13.9, "C46": 7.6}, "density_g_per_cm3": 3.88, "hydrostatic_bulk_modulus_GPa": 67.4, "bulk_modulus_bounds_GPa": [67.4, 68.7], "shear_modulus_bounds_GPa": [21.2, 28.9], "universal_anisotropy_index": 1.8, "bulk_over_shear_modulus": 2.72, "young_moduli_along_x_y_z_GPa": [58.5, 104, 56.0], "linear_compressibilities_along_x_y_z_per_TPa": [3.92, 4.04, 6.86], "longitudinal_sound_speed_km_per_s": 5.11, "transverse_sound_speed_km_per_s": 2.54, "mean_sound_speed_km_per_s": 2.85, "debye_temperature_K": 356, "minimum_lattice_thermal_conductivity_W_per_m_K": 1.0}, "structure": {"cell": {"a": 10.235, "b": 3.87, "c": 7.086, "beta": 119.73}, "sites": [["Ca", "2a", 0, 0, 0], ["Zn", "4i", 0.1737, 0, 0.6054], ["F", "4i", 0.0161, 0, 0.693], ["F", "4i", 0.2829, 0, 0.4074], ["F", "4i", 0.3526, 0, 0.8966]], "relaxed_in": "r²SCAN", "starting_structure": "a calculated one from the Alexandria database"}, "ground_state": {"method": "r²SCAN", "program": "dft", "energy_above_hull_meV_per_atom": 37, "magnetic_order": "none"}, "notes_on_the_results": {"notes": ["The crystal is so anisotropic that its polycrystal's shear modulus, and what follows from that, is only a rough guide.", "The remaining notes are on the crystal's structure and ground state.", "Another structure of this formula, one from Alexandria in space group P-31m, lies 20 meV per atom below the crystal."]}, "run_times": {"this_property": ["r²SCAN relaxation in a fixed cell for the elastic constants, 9 runs (9 atoms, 160 k-points): from 8 s (1 step) to 16 s (5 steps) on 16 vCPUs (Intel Xeon), summing to 1.8 min."]}}